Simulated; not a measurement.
{"formula": "Rb2CuV2O4(PO4)2", "space_group": "P2_1/c", "property": "band gap and magnetic moments under pressure", "method": {"name": "r²SCAN, from cells of slightly less and more volume with the shape and atoms relaxed, at 0 K", "program": "dft", "known_error": "In our tests of r²SCAN on nine mostly stiff crystals without moments, the gap's dE/d ln V was on average 1.0 eV from the measured one and its dE/dP 7 meV per GPa, though a soft crystal's error per GPa can be many times that, and those tests say nothing of a magnet's slopes."}, "notes": ["The remaining notes are on the crystal's structure and ground state.", "r²SCAN can choose the wrong magnetic order, or give one to a crystal that really has none."], "caution": "Some of these results are doubtful; see the notes after them.", "values": {"gap_slope_with_pressure_meV_per_GPa": 6.9, "gap_slope_with_log_volume_eV": -0.27, "least_direct_gap_slope_with_log_volume_eV": 0.08, "log_moment_slope_with_log_volume": -0.01, "hydrostatic_bulk_modulus_GPa": 39.6}, "structure": {"cell": {"a": 4.965, "b": 11.406, "c": 9.558, "beta": 94.31}, "sites": [["Rb", "4e", 0.07, 0.1335, 0.3923], ["Cu", "2a", 0, 0, 0], ["V", "4e", 0.4442, 0.6106, 0.7534], ["P", "4e", 0.4878, 0.6407, 0.4223], ["O", "4e", 0.1279, 0.6203, 0.7814], ["O", "4e", 0.1871, 0.6144, 0.3966], ["O", "4e", 0.3368, 0.0332, 0.1156], ["O", "4e", 0.4083, 0.0181, 0.6374], ["O", "4e", 0.4324, 0.1715, 0.923], ["O", "4e", 0.4289, 0.2429, 0.1692]], "relaxed_in": "r²SCAN", "starting_structure": "a measured one from the Crystallography Open Database"}, "ground_state": {"method": "r²SCAN", "program": "dft", "energy_above_hull_meV_per_atom": 0, "band_gap_eV": 1.89, "magnetic_order": "ferromagnetic", "kind_of_order_is_decided_in_this_method": false}, "notes_on_the_results": {"notes": ["With 2% less and more volume (steps of 0.02 in ln V), and the shape and atoms relaxed, in the same magnetic order, the pressure changes by +0.86 and −0.72 GPa, which is a bulk modulus of 39.6 GPa. Each 1% of volume changes a by 0.37%, b by 0.37% and c by 0.29%, and the angles too.", "The r²SCAN gap changes by +5 meV when squeezed and by −6 meV when stretched, so dE/d ln V is −0.27 eV and dE/dP is 6.9 meV per GPa.", "The least direct gap changes by +1 meV when squeezed and by +4 meV when stretched, so its dE/d ln V is 0.08 eV and its dE/dP is −2.0 meV per GPa. The two sides differ, so that slope is rough.", "The integral of the spin density's size, which is 0.06 μB per atom, changes by +0.02% when squeezed and by −0.03% when stretched, so d ln m/d ln V is −0.01. The net moment doesn't change.", "A slope of under 1 eV in the volume is within the method's error, so even its sign is unsure.", "The remaining notes are on the crystal's structure and ground state.", "The magnetic order is undecided, since the lowest states are too close to rank with confidence.", "Without a U, the gap in r²SCAN of a compound with moments on an open d shell can be several times too narrow."]}, "run_times": {"this_property": ["r²SCAN relaxation in a fixed cell, 9 runs (38 atoms, 72 k-points, spin-polarised): from 74 s (5 steps) to 3.0 min (6 steps) on 16 vCPUs, summing to 18 min.", "r²SCAN single point with band energies, 3 runs (38 atoms, 72 k-points, bands at 27 k-points, spin-polarised): 48 to 88 s each on 16 vCPUs (AMD EPYC), summing to 3.1 min.", "Together these used 5.7 vCPU-hours."]}}